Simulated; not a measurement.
{"material": "amorphous SiO₂/largely crystalline HfO₂ with an oxide layer of 75% B and 25% In", "family": "dipole layers between amorphous silica and largely crystalline hafnia", "design": {"dopant": "B", "codopant": "In", "share": 25}, "added_cations_1e14_per_cm2": {"B": 5.44, "In": 1.81}, "method": "Learned potentials made this structure. NEP89 quenched the two films, and PET-MAD relaxed them, and then, with every mass set to 25 u, melted the middle of the stack at 5000 K, held it at 3200 K for 4.5 ps, cooled it to 1400 K in 9 ps and then to 100 K, and relaxed it. r²SCAN at 500 eV (PAW, Γ point, dipole correction) then relaxed it for up to 12 steps, towards 0.12 eV/Å. Atoms tagged 0 stayed where the potentials put them, and those tagged 2 moved as one body. The undoped stacks' and crystalline oxides' values were calculated beforehand in the DFT code, with the same PAW files. A threshold shift is the vacuum step of a blank, which is the same stack with a layer of HfO₂, less this stack's.", "check_against_measurements": "This method missed its check: for six elements, differences between mean shifts were 0.32 V off, where 0.25 was allowed and predicting no change gives 0.44. That supports a large change's direction, and not its size. The other quantities are unchecked. No measured shift was compared for B. No measured shift was compared for In.", "limits": "There is no silicon channel, gate metal or fixed charge, and the layer was put at the interface by hand. The potentials have no explicit long-range electrostatics. PET-MAD's energies favour large dipoles more than r²SCAN's do, so it probably exaggerates differences between layers. The slab's free faces can set its gap. The melt's height is fixed by an assumed volume for each oxide, which the added thickness mostly repeats.", "note": "This is one small glass. Its step scatters from glass to glass by 0.6 to 1.2 V, depending on the layer, so only the mean of many is a prediction. A state's shares are as the DFT code divides it among the atoms, and another division would give other shares.", "zero_of_the_shifts": "The blank only adds HfO₂ to HfO₂, which should shift nothing, yet its vacuum step lies 0.26 ± 0.05 V from that of the stack with no layer, for an unknown cause. So the zero of these shifts is unsure by about that much, and those from the blank were mostly more negative than the measured ones. This layer's mean shift is negative from the blank and positive from the stack with no layer, so the calculation doesn't show which way it moves a threshold.", "threshold_shift_of_all_cells_V": {"mean": -0.153, "standard_error": 0.076, "cells": 126, "mean_from_the_stack_with_no_layer": 0.111}, "r2SCAN": {"vacuum_step_hafnia_less_silica_eV": -1.222, "slab_gap_eV": 4.019, "highest_filled_state_shares": {"Si": 0.0, "O": 0.94, "Hf": 0.04, "B": 0.02, "In": 0.01}, "lowest_empty_state_shares": {"Si": 0.01, "O": 0.53, "Hf": 0.16, "B": 0.03, "In": 0.26}, "threshold_shift_V": -0.286, "largest_force_left_eV_per_angstrom": 0.083, "dopants": {"B": {"effective_coordination_number": 2.96, "oxygen_bond_angstrom": 1.367, "share_of_its_oxygens_on_Si": 0.41, "share_of_its_oxygens_on_Hf": 0.47}, "In": {"effective_coordination_number": 4.83, "oxygen_bond_angstrom": 2.1, "share_of_its_oxygens_on_Si": 0.09, "share_of_its_oxygens_on_Hf": 0.82}}, "Si_O_Si_bridges": 43, "oxygens_on_one_Si": 10, "O_O_bonds": 0}, "structure_from_the_learned_potentials": {"cell_angstrom": [10.5, 10.5, 29.0], "elements": "Si O O O O O O Si O Si O O Si O Si Si O O O O O O O Si O Si Si Si O Si O O Si O Si O O O Si Si O O O O O O Si Si O O O O O O Si Si O O O O O Si Si O O O O Si O Si O Si O Hf Hf O Hf Hf Hf O O Hf Hf O O Hf Hf O Hf O O O O O O O Hf O Hf Hf O O O Hf O O O O O O Hf O O Hf O O O Hf O O O Hf O O O Hf O Hf O O O O O O O Hf Hf O Hf Hf O O O O O B O O In O O O B O O O B B B O B O In O", "tags": "00010101010100010110011010101001110000010110100111100011001011001011111012222121222122121121212221111221221122111111122222211221112121211221211111111111111111111111", "positions_angstrom": [[4.192, 7.309, 6.415], [10.113, 2.678, 7.091], [5.676, 0.878, 5.293], [4.485, 4.496, 12.088], [7.445, 2.252, 6.799], [3.946, 7.175, 12.141], [2.158, 2.069, 6.57], [5.241, 8.147, 11.874], [2.629, 6.923, 6.188], [0.737, 0.209, 15.23], [1.363, 6.406, 8.516], [2.408, 5.405, 10.785], [7.486, 5.762, 8.75], [6.693, 7.176, 8.637], [5.198, 10.013, 6.112], [8.409, 0.274, 10.0], [8.448, 8.192, 6.549], [7.59, 5.386, 10.309], [8.919, 6.538, 12.316], [10.499, 6.681, 6.148], [5.989, 3.708, 5.426], [3.039, 2.608, 11.09], [0.468, 7.087, 10.789], [3.377, 1.341, 7.366], [0.102, 8.532, 12.807], [1.363, 6.176, 6.888], [9.753, 9.894, 12.699], [5.959, 2.256, 6.176], [5.365, 9.605, 12.568], [1.162, 3.162, 7.252], [6.44, 9.789, 7.134], [2.277, 0.587, 15.009], [1.054, 5.812, 10.002], [9.535, 10.413, 11.153], [8.837, 1.728, 7.396], [5.156, 6.067, 6.056], [8.263, 9.516, 8.952], [6.666, 4.734, 7.796], [5.213, 7.354, 9.254], [10.454, 3.315, 11.386], [4.788, 8.552, 5.509], [8.279, 9.593, 13.335], [4.787, 5.972, 9.968], [4.737, 2.256, 7.276], [7.043, 0.405, 10.865], [1.644, 3.34, 8.807], [6.424, 5.077, 6.202], [6.132, 0.524, 12.194], [0.068, 1.462, 16.098], [3.79, 2.773, 13.842], [0.74, 3.662, 12.789], [8.926, 6.031, 8.066], [8.643, 1.626, 9.004], [3.774, 10.405, 6.782], [4.123, 2.919, 12.257], [7.525, 5.905, 11.849], [4.245, 7.67, 8.013], [7.83, 5.786, 5.701], [5.183, 8.56, 10.302], [1.404, 4.589, 6.565], [0.695, 5.992, 13.311], [10.438, 7.032, 12.305], [8.938, 6.659, 6.556], [8.978, 0.225, 6.784], [5.234, 1.819, 11.907], [2.813, 1.052, 8.863], [0.007, 4.594, 10.365], [2.086, 2.176, 9.873], [0.655, 2.018, 10.679], [3.876, 5.767, 11.299], [6.476, 7.108, 12.116], [8.029, 9.513, 7.342], [4.009, 8.754, 16.12], [9.511, 1.549, 23.28], [4.263, 9.383, 22.179], [0.764, 7.944, 23.703], [6.012, 1.548, 23.28], [9.616, 3.118, 15.974], [9.511, 6.799, 23.279], [4.294, 9.757, 20.077], [2.513, 8.266, 21.886], [7.761, 9.386, 22.182], [2.512, 6.795, 23.276], [4.205, 4.348, 19.932], [0.759, 5.503, 23.646], [0.762, 4.132, 22.177], [9.603, 5.653, 19.388], [7.757, 5.505, 23.652], [2.266, 0.58, 19.613], [0.764, 9.605, 20.077], [7.763, 2.698, 23.706], [9.594, 9.668, 18.179], [6.012, 3.018, 21.891], [6.028, 4.672, 18.011], [7.763, 7.947, 23.707], [4.261, 7.944, 23.705], [7.76, 4.135, 22.18], [7.958, 10.472, 15.495], [7.958, 8.353, 18.374], [6.105, 0.389, 19.45], [7.688, 9.544, 20.048], [2.512, 3.016, 21.885], [4.26, 2.694, 23.705], [4.14, 8.52, 18.289], [7.757, 0.256, 23.655], [9.5, 0.296, 21.695], [7.324, 10.417, 17.714], [4.062, 6.905, 19.597], [0.764, 2.694, 23.704], [2.507, 0.291, 21.694], [2.396, 5.588, 19.619], [0.882, 6.904, 19.321], [2.506, 7.342, 17.209], [4.229, 3.418, 17.901], [9.468, 7.124, 17.778], [5.689, 2.24, 18.818], [0.622, 1.65, 19.468], [0.762, 9.382, 22.178], [9.511, 8.27, 21.891], [6.007, 0.295, 21.695], [0.759, 0.253, 23.647], [4.262, 4.133, 22.178], [2.508, 5.541, 21.693], [7.962, 1.656, 19.666], [2.817, 7.018, 14.886], [6.012, 6.796, 23.279], [6.006, 5.544, 21.693], [5.943, 5.97, 19.563], [3.124, 1.805, 18.254], [2.364, 9.721, 18.125], [4.262, 0.253, 23.65], [9.24, 4.181, 17.744], [6.013, 8.269, 21.891], [5.0, 10.285, 17.861], [9.5, 5.545, 21.694], [7.471, 3.218, 18.5], [9.593, 0.487, 19.673], [9.512, 3.02, 21.891], [2.512, 1.546, 23.278], [0.682, 8.49, 17.915], [4.262, 5.502, 23.649], [7.865, 6.843, 19.737], [7.81, 4.413, 20.048], [0.696, 4.487, 20.084], [0.651, 4.385, 15.058], [7.702, 0.651, 16.652], [4.771, 2.124, 16.003], [0.592, 9.286, 16.015], [3.645, 0.402, 16.429], [7.312, 4.589, 12.785], [2.517, 4.619, 17.866], [8.929, 3.07, 11.896], [3.087, 7.78, 15.941], [10.499, 0.376, 13.744], [6.036, 7.655, 18.178], [3.963, 4.193, 15.803], [0.665, 4.682, 13.675], [7.694, 0.012, 14.17], [4.192, 3.014, 15.129], [6.853, 0.924, 13.612], [8.292, 3.644, 13.001], [8.678, 3.363, 14.274], [2.268, 5.385, 15.945], [7.942, 2.029, 16.765]]}, "structure_after_r2SCAN": {"cell_angstrom": [10.5, 10.5, 29.0], "elements": "Si O O O O O O Si O Si O O Si O Si Si O O O O O O O Si O Si Si Si O Si O O Si O Si O O O Si Si O O O O O O Si Si O O O O O O Si Si O O O O O Si Si O O O O Si O Si O Si O Hf Hf O Hf Hf Hf O O Hf Hf O O Hf Hf O Hf O O O O O O O Hf O Hf Hf O O O Hf O O O O O O Hf O O Hf O O O Hf O O O Hf O O O Hf O Hf O O O O O O O Hf Hf O Hf Hf O O O O O B O O In O O O B O O O B B B O B O In O", "tags": "00010101010100010110011010101001110000010110100111100011001011001011111012222121222122121121212221111221221122111111122222211221112121211221211111111111111111111111", "positions_angstrom": [[4.192, 7.309, 6.415], [10.113, 2.678, 7.091], [5.676, 0.878, 5.293], [4.53, 4.533, 12.016], [7.445, 2.252, 6.799], [3.95, 7.208, 12.092], [2.158, 2.069, 6.57], [5.238, 8.19, 11.851], [2.629, 6.923, 6.188], [0.778, 0.422, 15.029], [1.363, 6.406, 8.516], [2.397, 5.441, 10.793], [7.486, 5.762, 8.75], [6.693, 7.176, 8.637], [5.198, 10.013, 6.112], [8.408, 0.282, 9.975], [8.448, 8.192, 6.549], [7.6, 5.416, 10.312], [8.93, 6.65, 12.28], [10.499, 6.681, 6.148], [5.989, 3.708, 5.426], [3.032, 2.653, 11.054], [0.472, 7.156, 10.743], [3.377, 1.341, 7.366], [0.147, 8.627, 12.773], [1.363, 6.176, 6.888], [9.796, 9.981, 12.619], [5.959, 2.256, 6.176], [5.36, 9.65, 12.538], [1.162, 3.162, 7.252], [6.44, 9.789, 7.134], [2.319, 0.761, 14.768], [1.051, 5.852, 10.002], [9.573, 10.433, 11.068], [8.837, 1.728, 7.396], [5.156, 6.067, 6.056], [8.263, 9.516, 8.952], [6.666, 4.734, 7.796], [5.213, 7.354, 9.254], [10.462, 3.353, 11.356], [4.788, 8.552, 5.509], [8.33, 9.701, 13.274], [4.775, 5.971, 9.931], [4.737, 2.256, 7.276], [7.059, 0.424, 10.853], [1.644, 3.34, 8.807], [6.424, 5.077, 6.202], [6.124, 0.564, 12.157], [0.169, 1.663, 15.946], [3.776, 2.896, 13.759], [0.767, 3.738, 12.735], [8.926, 6.031, 8.066], [8.643, 1.626, 9.004], [3.774, 10.405, 6.782], [4.134, 2.971, 12.187], [7.545, 5.981, 11.834], [4.245, 7.67, 8.013], [7.83, 5.786, 5.701], [5.184, 8.581, 10.276], [1.404, 4.589, 6.565], [0.728, 6.081, 13.232], [10.451, 7.134, 12.26], [8.938, 6.659, 6.556], [8.978, 0.225, 6.784], [5.224, 1.849, 11.851], [2.813, 1.052, 8.863], [0.004, 4.635, 10.339], [2.081, 2.176, 9.861], [0.652, 2.041, 10.671], [3.878, 5.797, 11.266], [6.479, 7.164, 12.096], [8.029, 9.513, 7.342], [4.027, 9.056, 15.912], [9.448, 1.874, 23.055], [4.2, 9.708, 21.954], [0.702, 8.269, 23.478], [5.949, 1.872, 23.055], [9.724, 3.328, 15.909], [9.448, 7.124, 23.054], [4.226, 10.06, 19.86], [2.45, 8.591, 21.661], [7.698, 9.71, 21.957], [2.45, 7.12, 23.051], [4.153, 4.647, 19.717], [0.696, 5.828, 23.42], [0.699, 4.457, 21.952], [9.558, 5.954, 19.164], [7.694, 5.83, 23.427], [2.203, 0.874, 19.385], [0.703, 9.91, 19.85], [7.7, 3.023, 23.481], [9.552, 9.958, 17.929], [5.95, 3.343, 21.665], [5.992, 4.963, 17.795], [7.7, 8.272, 23.481], [4.199, 8.269, 23.48], [7.698, 4.46, 21.955], [8.132, 10.702, 15.391], [7.902, 8.641, 18.148], [6.053, 0.698, 19.249], [7.648, 9.844, 19.83], [2.449, 3.34, 21.66], [4.197, 3.02, 23.479], [4.1, 8.812, 18.076], [7.694, 0.581, 23.429], [9.437, 0.621, 21.47], [7.268, 10.698, 17.527], [4.013, 7.201, 19.37], [0.702, 3.019, 23.479], [2.445, 0.616, 21.469], [2.353, 5.883, 19.396], [0.855, 7.193, 19.065], [2.489, 7.639, 16.947], [4.202, 3.716, 17.708], [9.411, 7.409, 17.558], [5.652, 2.544, 18.64], [0.555, 1.932, 19.19], [0.7, 9.707, 21.953], [9.448, 8.595, 21.666], [5.944, 0.62, 21.469], [0.696, 0.578, 23.422], [4.199, 4.458, 21.952], [2.446, 5.866, 21.468], [7.916, 1.962, 19.469], [2.88, 7.317, 14.638], [5.95, 7.121, 23.054], [5.943, 5.869, 21.468], [5.908, 6.27, 19.337], [3.089, 2.098, 18.047], [2.314, 10.01, 17.897], [4.2, 0.578, 23.425], [9.227, 4.472, 17.587], [5.95, 8.594, 21.666], [4.963, 10.577, 17.669], [9.437, 5.87, 21.468], [7.435, 3.513, 18.303], [9.533, 0.77, 19.442], [9.449, 3.345, 21.666], [2.449, 1.871, 23.052], [0.633, 8.774, 17.68], [4.199, 5.827, 23.424], [7.818, 7.155, 19.522], [7.735, 4.734, 19.828], [0.645, 4.8, 19.86], [0.742, 4.527, 14.982], [7.768, 0.909, 16.505], [4.803, 2.427, 15.896], [0.592, 9.49, 15.775], [3.641, 0.703, 16.24], [7.346, 4.674, 12.778], [2.492, 4.907, 17.642], [8.935, 3.127, 11.863], [3.109, 8.088, 15.696], [10.525, 0.563, 13.561], [5.989, 7.939, 17.954], [3.984, 4.489, 15.586], [0.709, 4.772, 13.598], [7.771, 0.145, 14.094], [4.215, 3.277, 14.992], [6.852, 0.995, 13.559], [8.338, 3.742, 12.966], [8.782, 3.509, 14.223], [2.312, 5.71, 15.728], [8.023, 2.272, 16.632]]}, "run_times": ["melt and quench of 2 cells with the learned potential PET-MAD, 64 runs (164 atoms): 2,029 to 5,369 s each on 4 vCPUs (AMD EPYC, Intel Xeon).", "r²SCAN relaxation, 127 runs (164 atoms): 110 to 740 s each on 16 vCPUs (AMD EPYC, Intel Xeon).", "HSE06 single point, 4 runs (164 atoms): 589 to 679 s each on 16 vCPUs (AMD EPYC)."]}